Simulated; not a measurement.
{"material": "ZrAl₃ on 4H-SiC(0001)", "family": "contacts to silicon carbide", "design": {"semiconductor": "4H-SiC", "face": "(0001)", "contact": "ZrAl3"}, "name": "ZrAl₃ on 4H-SiC(0001)", "semiconductor": "4H-SiC", "semiconductor_face": "(0001)", "contact": "ZrAl3", "contact_structure": "relaxed from COD 2100751", "contact_space_group": "I4/mmm", "spin": "none, so any magnetic order is left out", "terminating_element": null, "segregated_element": null, "method": "Periodic cells of alternating semiconductor and contact, each with two interfaces and its own orientation of the contact, which takes the strain. The learned potential PET-MAD chose each cell's endings and arrangement. Our DFT code then relaxed all but the semiconductor's middle in r²SCAN (PAW, 480 eV). A barrier joins r²SCAN's Fermi level to the bulk's HSE06 band edges through the electrostatic potential in that middle, with spin–orbit coupling in the valence edge. It is the named face's, and the interface energy is the mean of that face's and the opposite one's. The interface energy is against the bulk semiconductor and the strained contact, whose strain energy is the learned potential's, at the chemical potentials given, which are in the middle of any range that is left free, and against the pure element for any added atoms. That with no reservoir has each cell at the potentials that favour it least, of those that the two crystals allow. A relaxation has settled once its forces are under 0.12 eV/Å and the next step promises under 0.03 eV, or once they are under 0.35 eV/Å and two steps have gained under 0.03 eV.", "check_against_measurements": {"summary": "This method failed its comparison with measurements on such contacts. Against 8 published barriers of cleanly laid or reacted contacts on bare 6H-SiC, it was 0.39 eV off (root mean square), and 0.18 eV too high on average. Seven more, on oxygen-covered 3C-SiC, were 0.71 eV too low. Over all 15, the difference between two contacts was 0.51 eV off, which is worse than the 0.41 eV of predicting none, and had the right sign in only 12 of 23 pairs that differ by 0.2 eV or more. Most compounds, and interface energies, are unchecked. The calculated gaps are 0.11 to 0.14 eV under the measured ones in Hara's thesis (Kyoto University). So these values are this method's, and aren't known to be a real contact's.", "properties": {}}, "notes": ["on this polar face the barrier is rough, as the potential's slope in the semiconductor's middle is followed in a straight line to the face", "every interface is clean and at 0 K; the search lets the outer 3 to 4 Å of each crystal mix, which for a reactive metal can take up most or all of the contact, as that may be only 11 Å thick", "the search is short and can miss the lowest arrangement, and the barriers have no image lowering or band bending", "the k-mesh is shifted to leave out the zone's centre, so states at a band's very edge aren't sampled; a negative barrier means that the Fermi level lies in the band, and its size is rough", "VASP supplied the band edges' small steps from the k-mesh to the true extrema, and the spin–orbit shift", "the search could add or remove outer atoms, so the element that meets the contact needn't be the one that usually ends this face"], "electron_barrier_eV": 1.01, "hole_barrier_eV": 2.13, "hse06_band_gap_eV": 3.14, "interface_energy_J_per_m2": 1.89, "interface_energy_with_no_reservoir_J_per_m2": 2.06, "values_are": "means over the cells", "cells_without_a_result": 0, "barrier_standard_error_eV": 0.19, "barrier_standard_error_is": "from the 0.27 eV by which such a contact's cells usually scatter", "chemical_potentials_against_the_elements_eV": {"Si": -0.36, "C": -0.36, "Zr": -1.06, "Al": -0.35}, "cells": [{"contact_face": "(101)", "contact_strains_percent": [3.8, 0.4], "area_angstrom2": 73.7, "formula": "C81Al37Si82Zr13", "electron_barrier_eV": 1.18, "hole_barrier_eV": 1.96, "interface_energy_J_per_m2": 2.02, "rough_electron_barrier_at_the_opposite_face_eV": 1.73, "k_mesh": [4, 4, 1], "largest_force_eV_per_angstrom": 0.04, "relaxation_settled": true, "thickest_mixed_layer_angstrom": 0.0, "contact_atoms": 50, "contact_atoms_over_3.6_angstrom_from_the_semiconductors": 31, "structure_from_the_learned_potential": {"lattice_angstrom": [[-1.538, -7.991, 0.0], [9.227, 0.0, 0.0], [-1.71, -2.377, 35.315]], "species": ["Al", "Al", "Zr", "Zr", "Al", "Al", "Al", "Al", "Al", "Al", "Al", "Al", "Al", "Zr", "Al", "C", "C", "C", "C", "C", "C", "C", "C", "C", "Si", "Si", "Si", "Si", "Si", "Si", "Si", "Si", "Si", "C", "C", "C", "C", "C", "C", "C", "C", "C", "Si", "Si", "Si", "Si", "Si", "Si", "Si", "Si", "Si", "C", "C", "C", "C", "C", "C", "C", "C", "C", "Si", "Si", "Si", "Si", "Si", "Si", "Si", "Si", "Si", "C", "C", "C", "C", "C", "C", "C", "C", "C", "Si", "Si", "Si", "Si", "Si", "Si", "Si", "Si", "Si", "C", "C", "C", "C", "C", "C", "C", "C", "C", "Si", "Si", "Si", "Si", "Si", "Si", "Si", "Si", "Si", "C", "C", "C", "C", "C", "C", "C", "C", "C", "Si", "Si", "Si", "Si", "Si", "Si", "Si", "Si", "Si", "C", "C", "C", "C", "C", "C", "C", "C", "C", "Si", "Si", "Si", "Si", "Si", "Si", "Si", "Si", "Si", "C", "C", "C", "C", "C", "C", "C", "C", "C", "Si", "Si", "Si", "Si", "Si", "Si", "Si", "Si", "Si", "C", "C", "C", "C", "C", "C", "C", "C", "C", "Si", "Si", "Si", "Si", "Si", "Si", "Si", "Si", "Si", "Si", "Al", "Zr", "Zr", "Al", "Al", "Zr", "Zr", "Al", "Al", "Al", "Al", "Al", "Al", "Al", "Al", "Al", "Al", "Zr", "Zr", "Al", "Al", "Zr", "Zr", "Al", "Al", "Al", "Al", "Al", "Al", "Al", "Al", "Al", "Al", "Zr", "Zr"], "cartesian_positions_angstrom": [[4.797, -0.472, -14.504], [3.993, -4.485, -14.474], [5.704, -6.909, -14.365], [6.362, -2.89, -14.362], [8.817, -1.416, -14.146], [-0.994, -5.377, -13.878], [3.557, -6.273, -12.515], [1.297, -7.8, -12.508], [4.282, -2.588, -12.44], [6.03, -5.022, -12.348], [6.429, -0.667, -12.335], [1.342, -1.958, -12.292], [7.653, -7.562, -12.307], [1.33, -4.658, -12.158], [8.029, -3.069, -12.206], [3.053, -5.373, -10.52], [4.585, -2.666, -10.417], [3.064, -0.022, -10.417], [1.522, -2.693, -10.402], [6.155, -0.047, -10.41], [6.156, -5.291, -10.373], [0.043, -5.293, -10.36], [7.688, -7.947, -10.345], [7.704, -2.658, -10.298], [4.626, -6.233, -9.83], [3.089, -3.572, -9.818], [4.598, -0.9, -9.811], [7.72, -6.159, -9.778], [1.534, -0.877, -9.771], [6.138, -3.526, -9.773], [1.532, -6.265, -9.766], [7.706, -0.879, -9.748], [-0.01, -3.546, -9.696], [4.606, -6.223, -7.917], [3.069, -3.576, -7.908], [4.607, -0.896, -7.896], [1.537, -0.895, -7.877], [1.545, -6.225, -7.871], [6.14, -3.545, -7.871], [7.692, -6.198, -7.87], [7.692, -0.881, -7.854], [0.007, -3.549, -7.823], [3.077, -1.789, -7.263], [4.61, -4.449, -7.263], [6.153, -7.094, -7.255], [3.081, -7.117, -7.258], [-0.003, -7.103, -7.247], [6.146, -1.773, -7.247], [1.542, -4.45, -7.239], [7.681, -4.431, -7.232], [0.0, -1.769, -7.226], [6.15, -7.098, -5.352], [0.001, -7.104, -5.349], [7.687, -4.438, -5.339], [6.15, -1.775, -5.347], [3.079, -7.107, -5.356], [1.542, -4.443, -5.345], [0.001, -1.772, -5.336], [4.611, -4.444, -5.358], [3.076, -1.782, -5.358], [7.689, -6.216, -4.726], [1.541, -6.219, -4.728], [0.001, -3.552, -4.724], [7.687, -0.885, -4.726], [4.613, -6.216, -4.728], [3.077, -3.555, -4.728], [1.541, -0.889, -4.726], [6.148, -3.552, -4.727], [4.613, -0.89, -4.729], [7.69, -6.215, -2.836], [1.538, -6.215, -2.836], [0.0, -3.552, -2.836], [7.69, -0.888, -2.836], [4.614, -6.215, -2.836], [3.076, -3.552, -2.836], [1.538, -0.888, -2.836], [6.152, -3.552, -2.836], [4.614, -0.888, -2.836], [0.0, -5.327, -2.205], [3.076, -5.327, -2.205], [1.538, -2.664, -2.205], [0.0, 0.0, -2.205], [6.152, -5.327, -2.205], [4.614, -2.664, -2.205], [3.076, 0.0, -2.205], [7.69, -2.664, -2.205], [6.152, 0.0, -2.205], [0.0, -5.327, -0.312], [3.076, -5.327, -0.312], [1.538, -2.664, -0.312], [0.0, 0.0, -0.312], [6.152, -5.327, -0.312], [4.614, -2.664, -0.312], [3.076, 0.0, -0.312], [7.69, -2.664, -0.312], [6.152, 0.0, -0.312], [7.69, -6.215, 0.312], [1.538, -6.215, 0.312], [0.0, -3.552, 0.312], [7.69, -0.888, 0.312], [4.614, -6.215, 0.312], [3.076, -3.552, 0.312], [1.538, -0.888, 0.312], [6.152, -3.552, 0.312], [4.614, -0.888, 0.312], [7.69, -6.215, 2.199], [1.538, -6.215, 2.199], [0.0, -3.552, 2.199], [7.69, -0.888, 2.199], [4.614, -6.215, 2.199], [3.076, -3.552, 2.199], [1.538, -0.888, 2.199], [6.152, -3.552, 2.199], [4.614, -0.888, 2.199], [6.152, -7.103, 2.83], [0.0, -7.103, 2.83], [7.69, -4.44, 2.83], [6.152, -1.776, 2.83], [3.076, -7.103, 2.83], [1.538, -4.44, 2.83], [0.0, -1.776, 2.83], [4.614, -4.44, 2.83], [3.076, -1.776, 2.83], [6.147, -7.102, 4.736], [0.0, -7.093, 4.731], [7.689, -4.443, 4.72], [6.151, -1.776, 4.732], [3.076, -7.099, 4.737], [1.541, -4.442, 4.728], [-0.0, -1.771, 4.724], [4.622, -4.444, 4.724], [3.077, -1.774, 4.729], [7.683, -6.214, 5.356], [1.54, -6.215, 5.363], [-0.005, -3.552, 5.33], [7.688, -0.888, 5.353], [4.612, -6.211, 5.365], [3.087, -3.559, 5.334], [1.538, -0.875, 5.339], [6.158, -3.556, 5.346], [4.614, -0.884, 5.353], [-0.005, -3.552, 7.207], [3.098, -3.563, 7.218], [1.535, -0.867, 7.226], [6.167, -3.559, 7.239], [7.684, -0.887, 7.246], [4.616, -0.882, 7.252], [7.673, -6.214, 7.258], [4.608, -6.201, 7.278], [1.537, -6.218, 7.279], [1.548, -2.664, 7.768], [4.638, -2.666, 7.843], [-0.016, -5.316, 7.859], [7.696, -2.662, 7.872], [9.211, -0.001, 7.882], [3.076, -0.015, 7.892], [4.619, -7.983, 7.89], [3.068, -5.318, 7.907], [6.147, -5.317, 7.904], [1.573, -2.664, 9.594], [4.673, -2.665, 9.728], [-0.038, -5.301, 9.755], [7.709, -2.66, 9.778], [4.626, -7.974, 9.786], [9.19, -0.004, 9.798], [3.065, -0.037, 9.843], [6.134, -5.311, 9.851], [3.052, -5.314, 9.872], [1.466, -0.963, 10.333], [3.1, -3.459, 10.338], [0.079, -3.496, 10.344], [1.46, -6.234, 10.391], [4.674, -0.912, 10.41], [7.676, -6.22, 10.432], [6.186, -3.526, 10.479], [4.603, -6.219, 10.495], [7.668, -0.899, 10.525], [0.647, -2.35, 12.422], [-0.137, -6.253, 12.563], [3.043, -0.632, 12.536], [2.45, -4.843, 12.546], [4.703, -3.123, 12.794], [4.061, -7.292, 12.866], [6.374, -5.572, 13.111], [7.252, -1.74, 13.299], [0.487, -0.253, 14.062], [-0.248, -4.134, 14.074], [2.31, -2.685, 14.436], [1.675, -6.678, 14.528], [4.777, -1.156, 14.781], [4.045, -5.132, 14.808], [6.437, -3.602, 15.248], [5.688, -7.562, 15.193], [-0.261, -2.104, 15.928], [-1.031, -6.084, 15.849], [1.56, -4.59, 16.409], [2.333, -0.609, 16.394], [3.945, -3.039, 16.744], [3.19, -7.039, 16.779], [6.326, -1.472, 17.176], [5.553, -5.491, 17.186], [8.127, -4.009, 17.783], [7.384, -7.98, 17.722], [1.429, -2.494, 18.337], [0.654, -6.49, 18.348], [3.876, -0.937, 18.726], [3.084, -4.939, 18.731], [5.492, -3.374, 19.059], [4.875, -7.403, 19.126], [8.151, -1.866, 19.598], [7.38, -5.941, 19.618], [0.737, -4.425, 20.38], [1.508, -0.474, 20.317]]}, "structure_relaxed_in_r2scan": {"lattice_angstrom": [[-1.538, -7.991, 0.0], [9.227, 0.0, 0.0], [-1.704, -2.404, 35.338]], "species": ["Al", "Al", "Zr", "Zr", "Al", "Al", "Al", "Al", "Al", "Al", "Al", "Al", "Al", "Zr", "Al", "C", "C", "C", "C", "C", "C", "C", "C", "C", "Si", "Si", "Si", "Si", "Si", "Si", "Si", "Si", "Si", "C", "C", "C", "C", "C", "C", "C", "C", "C", "Si", "Si", "Si", "Si", "Si", "Si", "Si", "Si", "Si", "C", "C", "C", "C", "C", "C", "C", "C", "C", "Si", "Si", "Si", "Si", "Si", "Si", "Si", "Si", "Si", "C", "C", "C", "C", "C", "C", "C", "C", "C", "Si", "Si", "Si", "Si", "Si", "Si", "Si", "Si", "Si", "C", "C", "C", "C", "C", "C", "C", "C", "C", "Si", "Si", "Si", "Si", "Si", "Si", "Si", "Si", "Si", "C", "C", "C", "C", "C", "C", "C", "C", "C", "Si", "Si", "Si", "Si", "Si", "Si", "Si", "Si", "Si", "C", "C", "C", "C", "C", "C", "C", "C", "C", "Si", "Si", "Si", "Si", "Si", "Si", "Si", "Si", "Si", "C", "C", "C", "C", "C", "C", "C", "C", "C", "Si", "Si", "Si", "Si", "Si", "Si", "Si", "Si", "Si", "C", "C", "C", "C", "C", "C", "C", "C", "C", "Si", "Si", "Si", "Si", "Si", "Si", "Si", "Si", "Si", "Si", "Al", "Zr", "Zr", "Al", "Al", "Zr", "Zr", "Al", "Al", "Al", "Al", "Al", "Al", "Al", "Al", "Al", "Al", "Zr", "Zr", "Al", "Al", "Zr", "Zr", "Al", "Al", "Al", "Al", "Al", "Al", "Al", "Al", "Al", "Al", "Zr", "Zr"], "cartesian_positions_angstrom": [[4.852, -0.488, -14.513], [4.026, -4.49, -14.538], [5.729, -6.917, -14.354], [6.388, -2.922, -14.359], [8.855, -1.452, -14.132], [-0.966, -5.392, -13.881], [3.567, -6.265, -12.522], [1.292, -7.826, -12.525], [4.335, -2.564, -12.441], [6.071, -5.05, -12.33], [6.506, -0.671, -12.311], [1.377, -1.992, -12.304], [7.671, -7.582, -12.291], [1.287, -4.676, -12.066], [8.03, -3.072, -12.19], [3.07, -5.369, -10.537], [4.584, -2.66, -10.431], [3.062, -0.012, -10.43], [1.523, -2.682, -10.39], [6.15, -0.046, -10.412], [6.158, -5.287, -10.366], [0.03, -5.301, -10.332], [7.679, -7.945, -10.332], [7.698, -2.651, -10.29], [4.633, -6.236, -9.827], [3.092, -3.554, -9.817], [4.596, -0.9, -9.811], [7.703, -6.169, -9.753], [1.528, -0.869, -9.772], [6.134, -3.521, -9.768], [1.535, -6.269, -9.756], [7.701, -0.876, -9.734], [-0.017, -3.534, -9.687], [4.605, -6.222, -7.912], [3.069, -3.572, -7.907], [4.605, -0.892, -7.896], [1.535, -0.89, -7.877], [1.55, -6.221, -7.87], [6.136, -3.541, -7.867], [7.69, -6.196, -7.858], [7.688, -0.879, -7.848], [0.006, -3.545, -7.82], [3.075, -1.784, -7.264], [4.609, -4.447, -7.261], [6.15, -7.093, -7.248], [3.082, -7.115, -7.254], [-0.004, -7.1, -7.246], [6.142, -1.77, -7.244], [1.543, -4.445, -7.238], [7.678, -4.428, -7.229], [-0.002, -1.766, -7.225], [6.148, -7.096, -5.349], [0.001, -7.103, -5.349], [7.685, -4.434, -5.338], [6.148, -1.774, -5.346], [3.078, -7.107, -5.353], [1.54, -4.443, -5.344], [-0.0, -1.77, -5.336], [4.61, -4.444, -5.357], [3.074, -1.783, -5.359], [7.688, -6.212, -4.726], [1.54, -6.218, -4.727], [-0.0, -3.55, -4.724], [7.685, -0.883, -4.726], [4.611, -6.215, -4.727], [3.076, -3.555, -4.728], [1.54, -0.888, -4.726], [6.146, -3.55, -4.727], [4.611, -0.891, -4.729], [7.69, -6.215, -2.836], [1.538, -6.215, -2.836], [0.0, -3.552, -2.836], [7.69, -0.888, -2.836], [4.614, -6.215, -2.836], [3.076, -3.552, -2.836], [1.538, -0.888, -2.836], [6.152, -3.552, -2.836], [4.614, -0.888, -2.836], [0.0, -5.327, -2.205], [3.076, -5.327, -2.205], [1.538, -2.664, -2.205], [0.0, 0.0, -2.205], [6.152, -5.327, -2.205], [4.614, -2.664, -2.205], [3.076, 0.0, -2.205], [7.69, -2.664, -2.205], [6.152, 0.0, -2.205], [0.0, -5.327, -0.312], [3.076, -5.327, -0.312], [1.538, -2.664, -0.312], [0.0, 0.0, -0.312], [6.152, -5.327, -0.312], [4.614, -2.664, -0.312], [3.076, 0.0, -0.312], [7.69, -2.664, -0.312], [6.152, 0.0, -0.312], [7.69, -6.215, 0.312], [1.538, -6.215, 0.312], [0.0, -3.552, 0.312], [7.69, -0.888, 0.312], [4.614, -6.215, 0.312], [3.076, -3.552, 0.312], [1.538, -0.888, 0.312], [6.152, -3.552, 0.312], [4.614, -0.888, 0.312], [7.69, -6.215, 2.199], [1.538, -6.215, 2.199], [0.0, -3.552, 2.199], [7.69, -0.888, 2.199], [4.614, -6.215, 2.199], [3.076, -3.552, 2.199], [1.538, -0.888, 2.199], [6.152, -3.552, 2.199], [4.614, -0.888, 2.199], [6.152, -7.103, 2.83], [0.0, -7.103, 2.83], [7.69, -4.44, 2.83], [6.152, -1.776, 2.83], [3.076, -7.103, 2.83], [1.538, -4.44, 2.83], [0.0, -1.776, 2.83], [4.614, -4.44, 2.83], [3.076, -1.776, 2.83], [6.14, -7.098, 4.734], [-0.007, -7.089, 4.729], [7.682, -4.439, 4.718], [6.146, -1.772, 4.728], [3.07, -7.095, 4.734], [1.534, -4.438, 4.728], [-0.007, -1.767, 4.722], [4.613, -4.437, 4.721], [3.069, -1.77, 4.728], [7.675, -6.209, 5.356], [1.534, -6.209, 5.362], [-0.013, -3.547, 5.33], [7.681, -0.882, 5.354], [4.604, -6.203, 5.362], [3.079, -3.554, 5.335], [1.529, -0.87, 5.339], [6.15, -3.55, 5.343], [4.608, -0.88, 5.349], [-0.018, -3.541, 7.206], [3.083, -3.55, 7.22], [1.521, -0.86, 7.222], [6.153, -3.547, 7.229], [7.674, -0.877, 7.244], [4.607, -0.872, 7.241], [7.664, -6.206, 7.254], [4.592, -6.191, 7.274], [1.526, -6.208, 7.279], [1.534, -2.65, 7.775], [4.627, -2.653, 7.841], [-0.031, -5.306, 7.859], [7.678, -2.651, 7.872], [9.199, 0.009, 7.893], [3.062, -0.011, 7.878], [4.609, -7.971, 7.887], [3.054, -5.302, 7.91], [6.134, -5.306, 7.897], [1.551, -2.635, 9.602], [4.654, -2.634, 9.72], [-0.049, -5.282, 9.749], [7.689, -2.645, 9.769], [4.616, -7.948, 9.774], [9.179, 0.021, 9.804], [3.054, -0.016, 9.818], [6.116, -5.291, 9.829], [3.039, -5.28, 9.892], [1.452, -0.928, 10.35], [3.082, -3.402, 10.356], [0.051, -3.475, 10.344], [1.442, -6.219, 10.387], [4.672, -0.877, 10.395], [7.657, -6.191, 10.459], [6.16, -3.508, 10.465], [4.597, -6.202, 10.488], [7.652, -0.882, 10.543], [0.663, -2.433, 12.426], [-0.075, -6.286, 12.559], [3.069, -0.731, 12.538], [2.511, -4.877, 12.541], [4.827, -3.203, 12.868], [4.093, -7.328, 12.883], [6.468, -5.68, 13.225], [7.324, -1.759, 13.281], [0.535, -0.266, 14.092], [-0.196, -4.181, 14.093], [2.369, -2.736, 14.461], [1.724, -6.749, 14.532], [4.84, -1.202, 14.807], [4.085, -5.185, 14.841], [6.466, -3.63, 15.259], [5.71, -7.621, 15.236], [-0.228, -2.14, 15.947], [-0.939, -6.136, 15.894], [1.604, -4.632, 16.421], [2.372, -0.648, 16.405], [3.988, -3.079, 16.763], [3.236, -7.084, 16.808], [6.384, -1.525, 17.218], [5.617, -5.536, 17.208], [8.182, -4.041, 17.792], [7.43, -8.022, 17.754], [1.457, -2.522, 18.361], [0.68, -6.531, 18.384], [3.907, -0.986, 18.745], [3.108, -4.982, 18.756], [5.532, -3.417, 19.089], [4.91, -7.452, 19.138], [8.173, -1.904, 19.64], [7.412, -5.98, 19.642], [0.796, -4.445, 20.425], [1.538, -0.521, 20.4]]}}, {"contact_face": "(001)", "contact_strains_percent": [-2.2, -5.8], "area_angstrom2": 73.7, "formula": "C81Al57Si81Zr21", "electron_barrier_eV": 0.84, "hole_barrier_eV": 2.3, "interface_energy_J_per_m2": 1.75, "rough_electron_barrier_at_the_opposite_face_eV": 2.33, "k_mesh": [6, 2, 1], "largest_force_eV_per_angstrom": 0.038, "relaxation_settled": true, "thickest_mixed_layer_angstrom": 0.0, "contact_atoms": 78, "contact_atoms_over_3.6_angstrom_from_the_semiconductors": 60, "structure_from_the_learned_potential": {"lattice_angstrom": [[0.0, 5.327, 0.0], [-13.841, -2.664, 0.0], [-6.409, -1.349, 40.528]], "species": ["Al", "Al", "Al", "Al", "Al", "Zr", "Zr", "Zr", "Zr", "Zr", "Al", "Al", "Al", "Al", "Al", "Al", "Al", "Al", "Al", "C", "C", "C", "C", "C", "C", "C", "C", "C", "Si", "Si", "Si", "Si", "Si", "Si", "Si", "Si", "Si", "C", "C", "C", "C", "C", "C", "C", "C", "C", "Si", "Si", "Si", "Si", "Si", "Si", "Si", "Si", "Si", "C", "C", "C", "C", "C", "C", "C", "C", "C", "Si", "Si", "Si", "Si", "Si", "Si", "Si", "Si", "Si", "C", "C", "C", "C", "C", "C", "C", "C", "C", "Si", "Si", "Si", "Si", "Si", "Si", "Si", "Si", "Si", "C", "C", "C", "C", "C", "C", "C", "C", "C", "Si", "Si", "Si", "Si", "Si", "Si", "Si", "Si", "Si", "C", "C", "C", "C", "C", "C", "C", "C", "C", "Si", "Si", "Si", "Si", "Si", "Si", "Si", "Si", "Si", "C", "C", "C", "C", "C", "C", "C", "C", "C", "Si", "Si", "Si", "Si", "Si", "Si", "Si", "Si", "Si", "C", "C", "C", "C", "C", "C", "C", "C", "C", "Si", "Si", "Si", "Si", "Si", "Si", "Si", "Si", "Si", "C", "C", "C", "C", "C", "C", "C", "C", "C", "Si", "Si", "Si", "Si", "Si", "Si", "Si", "Si", "Si", "Zr", "Zr", "Al", "Zr", "Zr", "Zr", "Al", "Zr", "Al", "Al", "Al", "Al", "Al", "Al", "Al", "Al", "Al", "Al", "Al", "Al", "Al", "Al", "Al", "Al", "Zr", "Zr", "Zr", "Zr", "Zr", "Al", "Al", "Al", "Al", "Al", "Al", "Al", "Al", "Al", "Al", "Zr", "Zr", "Zr", "Zr", "Zr", "Al", "Al", "Al", "Al", "Al", "Al", "Al", "Al", "Al", "Al", "Al", "Al", "Al", "Al", "Al"], "cartesian_positions_angstrom": [[-2.008, 1.341, -14.584], [-10.297, -1.309, -14.605], [-13.076, 1.35, -14.536], [-4.795, 3.96, -14.644], [-7.511, 1.384, -14.629], [-7.536, -1.273, -14.607], [-4.768, 1.289, -14.601], [-2.028, 4.008, -14.529], [-10.277, 1.35, -14.523], [-13.071, -1.314, -14.496], [-6.155, -0.018, -12.422], [-9.068, -0.029, -12.392], [-3.25, 0.059, -12.391], [-0.346, 5.29, -12.354], [-11.973, 0.089, -12.345], [-1.1, 2.633, -12.339], [-8.074, 2.68, -12.339], [-11.204, 2.755, -12.337], [-4.256, 2.684, -12.339], [-6.153, -0.006, -10.406], [-7.72, 2.65, -10.39], [-4.589, 2.676, -10.384], [-1.503, 2.649, -10.373], [-9.227, -0.011, -10.376], [-3.082, 0.003, -10.375], [-10.802, 2.673, -10.367], [-0.021, 5.313, -10.368], [-12.284, 0.006, -10.357], [-6.153, 1.776, -9.833], [-7.691, -0.892, -9.793], [-9.257, 1.766, -9.787], [-4.616, -0.883, -9.785], [-1.55, 4.429, -9.778], [-3.052, 1.771, -9.781], [-13.819, -0.902, -9.771], [-10.76, -0.89, -9.764], [-12.326, 1.77, -9.762], [-6.151, 1.776, -7.908], [-7.687, -0.893, -7.886], [-9.237, 1.773, -7.88], [-4.617, -0.886, -7.879], [-1.545, 4.434, -7.872], [-3.071, 1.776, -7.876], [-13.834, -0.894, -7.868], [-10.762, -0.888, -7.862], [-12.311, 1.775, -7.86], [-7.688, 0.887, -7.267], [-4.616, 0.89, -7.26], [-6.151, 3.547, -7.26], [-1.536, 0.884, -7.248], [-9.224, 3.549, -7.25], [-3.081, 3.551, -7.248], [-0.006, 3.547, -7.243], [-10.769, 0.887, -7.242], [-12.299, -1.778, -7.238], [-1.538, 0.887, -5.346], [-12.301, -1.777, -5.34], [-13.842, 0.887, -5.343], [-9.224, -1.777, -5.348], [-10.764, 0.887, -5.343], [-6.152, 3.55, -5.354], [-7.688, 0.888, -5.358], [-3.078, 3.551, -5.347], [-4.616, 0.888, -5.354], [-13.841, -0.889, -4.726], [-10.763, -0.889, -4.727], [-12.303, 1.774, -4.726], [-7.688, -0.887, -4.732], [-9.225, 1.775, -4.73], [-4.616, 4.439, -4.732], [-6.152, 1.776, -4.732], [-1.54, 4.438, -4.728], [-3.078, 1.774, -4.73], [-13.841, -0.888, -2.836], [-10.765, -0.888, -2.836], [-12.303, 1.776, -2.836], [-7.69, -0.888, -2.836], [-9.227, 1.776, -2.836], [-4.614, 4.44, -2.836], [-6.152, 1.776, -2.836], [-1.538, 4.44, -2.836], [-3.076, 1.776, -2.836], [-12.303, 0.0, -2.205], [-9.227, 0.0, -2.205], [-10.765, 2.664, -2.205], [-6.152, 0.0, -2.205], [-7.69, 2.664, -2.205], [-3.076, 0.0, -2.205], [-4.614, 2.664, -2.205], [0.0, 0.0, -2.205], [-1.538, 2.664, -2.205], [-12.303, 0.0, -0.312], [-9.227, 0.0, -0.312], [-10.765, 2.664, -0.312], [-6.152, 0.0, -0.312], [-7.69, 2.664, -0.312], [-3.076, 0.0, -0.312], [-4.614, 2.664, -0.312], [0.0, 0.0, -0.312], [-1.538, 2.664, -0.312], [-13.841, -0.888, 0.312], [-10.765, -0.888, 0.312], [-12.303, 1.776, 0.312], [-7.69, -0.888, 0.312], [-9.227, 1.776, 0.312], [-4.614, 4.44, 0.312], [-6.152, 1.776, 0.312], [-1.538, 4.44, 0.312], [-3.076, 1.776, 0.312], [-13.841, -0.888, 2.199], [-10.765, -0.888, 2.199], [-12.303, 1.776, 2.199], [-7.69, -0.888, 2.199], [-9.227, 1.776, 2.199], [-4.614, 4.44, 2.199], [-6.152, 1.776, 2.199], [-1.538, 4.44, 2.199], [-3.076, 1.776, 2.199], [-1.538, 0.888, 2.83], [-12.303, -1.776, 2.83], [-13.841, 0.888, 2.83], [-9.227, -1.776, 2.83], [-10.765, 0.888, 2.83], [-6.152, 3.552, 2.83], [-7.69, 0.888, 2.83], [-3.076, 3.552, 2.83], [-4.614, 0.888, 2.83], [-1.531, 0.888, 4.733], [-12.304, -1.775, 4.741], [-13.84, 0.884, 4.734], [-9.228, -1.774, 4.738], [-10.767, 0.892, 4.735], [-6.155, 3.553, 4.728], [-7.691, 0.885, 4.729], [-3.071, 3.557, 4.726], [-4.614, 0.895, 4.725], [-13.84, -0.888, 5.363], [-10.767, -0.881, 5.352], [-12.309, 1.774, 5.355], [-7.69, -0.888, 5.353], [-9.225, 1.775, 5.348], [-4.616, 4.445, 5.329], [-6.157, 1.775, 5.341], [-1.53, 4.438, 5.35], [-3.069, 1.781, 5.334], [-4.616, 4.447, 7.213], [-3.068, 1.784, 7.221], [-6.158, 1.772, 7.237], [-1.531, 4.438, 7.252], [-10.768, -0.877, 7.254], [-9.222, 1.774, 7.25], [-12.315, 1.774, 7.26], [-7.687, -0.889, 7.263], [-13.843, -0.887, 7.28], [-4.613, 2.67, 7.816], [-3.078, 0.006, 7.825], [-10.769, 2.666, 7.842], [-6.138, -0.0, 7.864], [-9.225, 0.002, 7.881], [-1.548, 2.666, 7.889], [-7.686, 2.661, 7.877], [-12.305, 0.003, 7.901], [-13.847, 2.665, 7.9], [-4.62, 2.671, 9.687], [-3.082, 0.009, 9.703], [-10.778, 2.667, 9.719], [-6.122, -0.002, 9.79], [-9.217, 0.003, 9.805], [-1.565, 2.669, 9.819], [-7.685, 2.662, 9.804], [-12.311, 0.003, 9.833], [-0.014, 5.333, 9.84], [-6.116, 1.781, 10.36], [-4.567, 4.42, 10.362], [-3.135, 1.762, 10.363], [-1.589, 4.46, 10.396], [-10.755, -0.918, 10.383], [-9.264, 1.799, 10.378], [-7.658, -0.881, 10.379], [-12.286, 1.799, 10.412], [-0.023, 1.788, 10.441], [-7.729, 2.646, 12.481], [-1.78, 2.654, 12.501], [-4.723, 2.691, 12.501], [-5.928, -0.003, 12.529], [-12.156, 0.012, 12.52], [-0.067, 5.314, 12.609], [-10.836, 2.674, 12.65], [-9.167, 0.009, 12.48], [-3.019, 0.03, 12.619], [-7.041, 1.307, 14.919], [-4.255, 1.322, 14.871], [-7.035, -1.331, 14.919], [-4.245, 4.011, 14.866], [-12.642, -1.345, 15.002], [-9.848, 1.331, 14.947], [-12.639, 1.336, 15.015], [-9.843, -1.33, 14.952], [-1.464, 3.996, 15.01], [-1.474, 1.306, 15.007], [-0.109, -0.008, 17.121], [-11.196, -0.005, 17.135], [-5.652, -0.008, 17.072], [-2.872, 2.658, 17.141], [-8.394, 2.657, 17.096], [-11.161, 2.659, 17.194], [-8.42, -0.007, 17.204], [-2.89, -0.006, 17.201], [-0.116, 2.656, 17.3], [-5.623, 2.657, 17.175], [-1.511, 1.322, 19.339], [-12.553, 1.329, 19.331], [-7.017, 1.324, 19.311], [-4.273, 3.99, 19.321], [-9.783, -1.342, 19.316], [-1.512, 3.994, 19.338], [-12.554, -1.344, 19.332], [-7.018, -1.34, 19.311], [-4.273, 1.325, 19.321], [-9.783, 1.324, 19.317], [-2.882, -0.004, 21.437], [-0.108, 2.662, 21.409], [-8.399, -0.01, 21.427], [-5.645, 2.658, 21.446], [-11.169, 2.65, 21.412], [-0.108, -0.002, 21.528], [-11.172, -0.014, 21.511], [-5.643, -0.006, 21.534], [-2.881, 2.66, 21.53], [-8.405, 2.654, 21.525], [-1.493, 1.354, 23.71], [-12.562, 1.321, 23.693], [-7.024, 1.346, 23.746], [-4.264, 3.973, 23.748], [-9.788, -1.366, 23.706], [-1.494, 4.016, 23.718], [-12.56, -1.341, 23.68], [-7.026, -1.322, 23.75], [-4.26, 1.314, 23.75], [-9.787, 1.293, 23.716]]}, "structure_relaxed_in_r2scan": {"lattice_angstrom": [[0.0, 5.327, 0.0], [-13.841, -2.664, 0.0], [-6.43, -1.364, 40.519]], "species": ["Al", "Al", "Al", "Al", "Al", "Zr", "Zr", "Zr", "Zr", "Zr", "Al", "Al", "Al", "Al", "Al", "Al", "Al", "Al", "Al", "C", "C", "C", "C", "C", "C", "C", "C", "C", "Si", "Si", "Si", "Si", "Si", "Si", "Si", "Si", "Si", "C", "C", "C", "C", "C", "C", "C", "C", "C", "Si", "Si", "Si", "Si", "Si", "Si", "Si", "Si", "Si", "C", "C", "C", "C", "C", "C", "C", "C", "C", "Si", "Si", "Si", "Si", "Si", "Si", "Si", "Si", "Si", "C", "C", "C", "C", "C", "C", "C", "C", "C", "Si", "Si", "Si", "Si", "Si", "Si", "Si", "Si", "Si", "C", "C", "C", "C", "C", "C", "C", "C", "C", "Si", "Si", "Si", "Si", "Si", "Si", "Si", "Si", "Si", "C", "C", "C", "C", "C", "C", "C", "C", "C", "Si", "Si", "Si", "Si", "Si", "Si", "Si", "Si", "Si", "C", "C", "C", "C", "C", "C", "C", "C", "C", "Si", "Si", "Si", "Si", "Si", "Si", "Si", "Si", "Si", "C", "C", "C", "C", "C", "C", "C", "C", "C", "Si", "Si", "Si", "Si", "Si", "Si", "Si", "Si", "Si", "C", "C", "C", "C", "C", "C", "C", "C", "C", "Si", "Si", "Si", "Si", "Si", "Si", "Si", "Si", "Si", "Zr", "Zr", "Al", "Zr", "Zr", "Zr", "Al", "Zr", "Al", "Al", "Al", "Al", "Al", "Al", "Al", "Al", "Al", "Al", "Al", "Al", "Al", "Al", "Al", "Al", "Zr", "Zr", "Zr", "Zr", "Zr", "Al", "Al", "Al", "Al", "Al", "Al", "Al", "Al", "Al", "Al", "Zr", "Zr", "Zr", "Zr", "Zr", "Al", "Al", "Al", "Al", "Al", "Al", "Al", "Al", "Al", "Al", "Al", "Al", "Al", "Al", "Al"], "cartesian_positions_angstrom": [[-1.999, 1.365, -14.574], [-10.289, -1.314, -14.561], [-13.062, 1.357, -14.532], [-4.769, 3.945, -14.659], [-7.509, 1.416, -14.656], [-7.519, -1.23, -14.586], [-4.761, 1.263, -14.584], [-2.012, 4.039, -14.543], [-10.267, 1.342, -14.53], [-13.069, -1.307, -14.516], [-6.14, -0.008, -12.376], [-9.063, 0.023, -12.362], [-3.237, 0.003, -12.362], [-0.308, 5.346, -12.345], [-11.99, 0.028, -12.339], [-1.144, 2.698, -12.325], [-7.992, 2.722, -12.316], [-11.169, 2.682, -12.317], [-4.363, 2.639, -12.307], [-6.153, -0.009, -10.39], [-7.712, 2.645, -10.374], [-4.599, 2.68, -10.364], [-1.511, 2.646, -10.372], [-9.222, -0.013, -10.374], [-3.085, 0.003, -10.374], [-10.797, 2.678, -10.366], [-0.022, 5.311, -10.368], [-12.284, 0.011, -10.364], [-6.154, 1.77, -9.802], [-7.69, -0.892, -9.777], [-9.253, 1.765, -9.778], [-4.615, -0.879, -9.768], [-1.551, 4.43, -9.771], [-3.059, 1.77, -9.773], [-13.822, -0.899, -9.77], [-10.76, -0.885, -9.761], [-12.321, 1.774, -9.759], [-6.153, 1.778, -7.891], [-7.689, -0.892, -7.876], [-9.238, 1.775, -7.876], [-4.617, -0.886, -7.869], [-1.545, 4.434, -7.87], [-3.072, 1.777, -7.873], [-13.834, -0.892, -7.869], [-10.764, -0.888, -7.863], [-12.31, 1.776, -7.862], [-7.692, 0.888, -7.26], [-4.616, 0.89, -7.254], [-6.152, 3.55, -7.252], [-1.536, 0.885, -7.249], [-9.228, 3.551, -7.248], [-3.08, 3.551, -7.246], [-0.004, 3.549, -7.245], [-10.77, 0.887, -7.242], [-12.301, -1.778, -7.24], [-1.538, 0.887, -5.347], [-12.303, -1.777, -5.342], [-13.844, 0.886, -5.345], [-9.227, -1.777, -5.346], [-10.767, 0.888, -5.343], [-6.152, 3.55, -5.349], [-7.69, 0.888, -5.354], [-3.078, 3.551, -5.345], [-4.615, 0.89, -5.35], [-13.842, -0.889, -4.729], [-10.765, -0.888, -4.729], [-12.305, 1.775, -4.728], [-7.689, -0.888, -4.732], [-9.228, 1.775, -4.731], [-4.615, 4.44, -4.732], [-6.153, 1.776, -4.732], [-1.539, 4.438, -4.73], [-3.077, 1.776, -4.731], [-13.841, -0.888, -2.836], [-10.765, -0.888, -2.836], [-12.303, 1.776, -2.836], [-7.69, -0.888, -2.836], [-9.227, 1.776, -2.836], [-4.614, 4.44, -2.836], [-6.152, 1.776, -2.836], [-1.538, 4.44, -2.836], [-3.076, 1.776, -2.836], [-12.303, 0.0, -2.205], [-9.227, 0.0, -2.205], [-10.765, 2.664, -2.205], [-6.152, 0.0, -2.205], [-7.69, 2.664, -2.205], [-3.076, 0.0, -2.205], [-4.614, 2.664, -2.205], [0.0, 0.0, -2.205], [-1.538, 2.664, -2.205], [-12.303, 0.0, -0.312], [-9.227, 0.0, -0.312], [-10.765, 2.664, -0.312], [-6.152, 0.0, -0.312], [-7.69, 2.664, -0.312], [-3.076, 0.0, -0.312], [-4.614, 2.664, -0.312], [0.0, 0.0, -0.312], [-1.538, 2.664, -0.312], [-13.841, -0.888, 0.312], [-10.765, -0.888, 0.312], [-12.303, 1.776, 0.312], [-7.69, -0.888, 0.312], [-9.227, 1.776, 0.312], [-4.614, 4.44, 0.312], [-6.152, 1.776, 0.312], [-1.538, 4.44, 0.312], [-3.076, 1.776, 0.312], [-13.841, -0.888, 2.199], [-10.765, -0.888, 2.199], [-12.303, 1.776, 2.199], [-7.69, -0.888, 2.199], [-9.227, 1.776, 2.199], [-4.614, 4.44, 2.199], [-6.152, 1.776, 2.199], [-1.538, 4.44, 2.199], [-3.076, 1.776, 2.199], [-1.538, 0.888, 2.83], [-12.303, -1.776, 2.83], [-13.841, 0.888, 2.83], [-9.227, -1.776, 2.83], [-10.765, 0.888, 2.83], [-6.152, 3.552, 2.83], [-7.69, 0.888, 2.83], [-3.076, 3.552, 2.83], [-4.614, 0.888, 2.83], [-1.531, 0.886, 4.733], [-12.302, -1.776, 4.741], [-13.838, 0.884, 4.734], [-9.228, -1.774, 4.737], [-10.766, 0.892, 4.736], [-6.154, 3.553, 4.726], [-7.691, 0.886, 4.728], [-3.07, 3.556, 4.726], [-4.612, 0.894, 4.723], [-13.839, -0.889, 5.363], [-10.766, -0.882, 5.354], [-12.308, 1.774, 5.358], [-7.689, -0.887, 5.349], [-9.224, 1.776, 5.35], [-4.613, 4.444, 5.328], [-6.155, 1.775, 5.337], [-1.529, 4.437, 5.351], [-3.068, 1.78, 5.335], [-4.61, 4.444, 7.208], [-3.066, 1.78, 7.22], [-6.155, 1.774, 7.229], [-1.526, 4.436, 7.253], [-10.763, -0.877, 7.255], [-9.219, 1.777, 7.252], [-12.311, 1.774, 7.263], [-7.684, -0.886, 7.256], [-13.84, -0.887, 7.278], [-4.61, 2.666, 7.817], [-3.072, 0.002, 7.833], [-10.767, 2.667, 7.853], [-6.132, -0.0, 7.855], [-9.22, 0.003, 7.883], [-1.546, 2.663, 7.891], [-7.68, 2.667, 7.877], [-12.302, 0.0, 7.903], [-13.842, 2.667, 7.906], [-4.614, 2.665, 9.678], [-3.072, 0.002, 9.699], [-10.768, 2.67, 9.719], [-6.106, -0.001, 9.761], [-9.21, 0.008, 9.8], [-1.566, 2.667, 9.812], [-7.673, 2.673, 9.8], [-12.297, 0.002, 9.825], [-0.003, 5.339, 9.844], [-6.106, 1.774, 10.36], [-4.556, 4.415, 10.375], [-3.14, 1.749, 10.387], [-1.583, 4.458, 10.414], [-10.742, -0.917, 10.414], [-9.257, 1.804, 10.395], [-7.641, -0.862, 10.394], [-12.271, 1.794, 10.434], [-0.02, 1.802, 10.463], [-7.75, 2.667, 12.474], [-1.806, 2.64, 12.52], [-4.774, 2.71, 12.516], [-5.913, 0.003, 12.543], [-12.167, 0.0, 12.547], [-0.043, 5.326, 12.619], [-10.854, 2.682, 12.697], [-9.139, 0.011, 12.503], [-2.965, -0.005, 12.722], [-7.06, 1.315, 14.892], [-4.273, 1.314, 14.885], [-7.021, -1.339, 14.907], [-4.247, 3.993, 14.902], [-12.634, -1.343, 15.016], [-9.884, 1.323, 14.959], [-12.656, 1.331, 15.007], [-9.848, -1.347, 14.963], [-1.461, 3.992, 15.005], [-1.466, 1.308, 15.017], [-0.118, -0.009, 17.112], [-11.216, -0.01, 17.138], [-5.674, -0.012, 17.075], [-2.879, 2.654, 17.126], [-8.399, 2.653, 17.099], [-11.17, 2.654, 17.21], [-8.437, -0.011, 17.215], [-2.903, -0.009, 17.218], [-0.135, 2.655, 17.326], [-5.634, 2.652, 17.188], [-1.516, 1.319, 19.337], [-12.567, 1.326, 19.333], [-7.029, 1.32, 19.305], [-4.282, 3.989, 19.314], [-9.797, -1.342, 19.312], [-1.518, 3.991, 19.336], [-12.568, -1.347, 19.331], [-7.032, -1.345, 19.302], [-4.28, 1.323, 19.31], [-9.791, 1.324, 19.31], [-2.892, -0.005, 21.41], [-0.118, 2.657, 21.399], [-8.412, -0.013, 21.399], [-5.655, 2.653, 21.413], [-11.18, 2.65, 21.394], [-0.119, -0.006, 21.535], [-11.182, -0.015, 21.518], [-5.653, -0.01, 21.536], [-2.892, 2.658, 21.536], [-8.412, 2.651, 21.529], [-1.511, 1.35, 23.688], [-12.569, 1.319, 23.678], [-7.04, 1.346, 23.717], [-4.264, 3.966, 23.723], [-9.79, -1.368, 23.678], [-1.502, 4.02, 23.702], [-12.569, -1.343, 23.66], [-7.028, -1.32, 23.714], [-4.277, 1.306, 23.719], [-9.801, 1.289, 23.694]]}}], "notes_on_the_results": {"notes": ["the search could add or remove atoms at the chemical potentials given, as if from a reservoir, and the interface energy includes what that gained; had the two crystals been their only source, with pure elements left over, the same cells would give 2.06 J/m², or less if those elements reacted in turn"]}, "run_times": ["structure search with the learned potential PET-MAD, 2 runs (213 to 240 atoms): 1,229 to 1,862 s each on 16 vCPUs (AMD EPYC).", "r²SCAN relaxation in our DFT code, 2 runs (213 to 240 atoms): 190 to 390 s each on 16 vCPUs (AMD EPYC, Intel Xeon).", "r²SCAN single point in our DFT code (213 atoms): 928 s on 16 vCPUs (Intel Xeon).", "r²SCAN single point in our DFT code (240 atoms): 178 s on 16 vCPUs (Intel Xeon)."]}